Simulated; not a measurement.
{"formula": "(NH4)2Cu(PO3F)2·2H2O", "space_group": "C2/m", "property": "magnetic ground state among collinear orders", "method": {"name": "r²SCAN+rVV10", "program": "dft", "known_error": "On insulators without a U in our tests, it told rightly whether a magnet has a net moment or is an antiferromagnet in 124 of 135, missed measured ordered moments by 0.4 μB on average, and gave an order to 9 of 22 that really have none. Its competing phases and elements may have used one too. Put on one zero, their energies agreed within 0.13 meV per atom in nine of ten, but about one magnetic run in fifty ended in another state."}, "notes": ["The moments are spins alone, and a site's is that within a sphere whose radius is about 0.4 of its atom's shortest bond.", "A label such as O3 counts that element's sites, in the structure's order.", "r²SCAN binds monovalent Cu in oxides too weakly against divalent Cu and the metal, by about 0.1 eV for each Cu atom in our test against measurement. So it makes Cu₂O unstable against CuO and Cu, though the real one is stable.", "Without a U, the gap in r²SCAN+rVV10 of a compound with moments on an open d shell can be several times too narrow."], "caution": "Some of these results are doubtful; see the notes after them.", "values": {"magnetic_order": "antiferromagnetic", "kind_of_order_is_decided_in_this_method": true, "net_moment_μB_per_formula_unit": 0.0, "site_moments_μB": {"Cu": [0.75, -0.75], "O3": [0.04, -0.04]}, "list_of_orders": [{"order": "the ground state's order (spins opposed in all of the Cu–Cu pairs at 5.17 Å, half at 7.12 Å and all at 7.39 Å)", "energy_meV_per_magnetic_atom": -14.2}, {"order": "spins opposed in all of the Cu–Cu pairs at 5.17 Å, half at 7.12 Å and none at 7.39 Å", "energy_meV_per_magnetic_atom": -14.2}, {"order": "spins opposed in none of the Cu–Cu pairs at 5.17 Å, all at 7.12 Å and all at 7.39 Å", "energy_meV_per_magnetic_atom": 0.0}, {"order": "parallel spins", "energy_meV_per_magnetic_atom": 0}]}, "structure": {"cell": {"a": 13.264, "b": 5.172, "c": 7.395, "beta": 114.7}, "sites": [["N", "4i", 0.3324, 0, 0.2268], ["H", "4i", 0.2474, 0, 0.1773], ["H", "4i", 0.3688, 0, 0.3815], ["H", "8j", 0.0235, 0.1508, 0.3566], ["H", "8j", 0.1427, 0.3413, 0.8262], ["Cu", "2a", 0, 0, 0], ["P", "4i", 0.3672, 0, 0.7745], ["O", "4i", 0.0219, 0, 0.7058], ["O", "4i", 0.4289, 0, 0.6431], ["O", "8j", 0.1202, 0.2575, 0.1021], ["F", "4i", 0.2391, 0, 0.627]], "relaxed_in": "r²SCAN+rVV10", "starting_structure": "a measured one from the Crystallography Open Database"}, "ground_state": {"method": "r²SCAN+rVV10", "program": "dft", "energy_above_hull_meV_per_atom": 12}, "notes_on_the_results": {"notes": ["By their coarse meshes of k-points, the list's energies can be several meV off.", "Spins are opposed in all of the Cu–Cu pairs at 5.17 Å and in half at 7.12 Å. The spins form alternating (1 1 −1) layers, 4.2 Å apart.", "This is the lowest state found from seven collinear starts. The list's distances and energies, per Cu, are from rougher runs with fewer k-points, on the structure relaxed from parallel spins. With the two compared states relaxed and with the full k-points, this state lies 14.4 meV per Cu below parallel spins. The list leaves out further states, from 0.0 up."]}}